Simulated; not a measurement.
{"formula": "Sc2Hf2Zr", "space_group": "R-3m", "property": "electric field gradients and quadrupole couplings", "method": {"name": "r²SCAN", "program": "dft", "known_error": "In our tests on 74 crystals, none a known magnet or with a U, 83 quadrupole couplings lay typically 10% from the measured ones, but small ones can be far off, and in four salts with nearly degenerate d orbitals Fe's Mössbauer splittings were mostly 1.6 to 3 times too large."}, "notes": ["The gradients are for atoms at rest. Vzz is the tensor's principal value of largest size. A coupling is the size of eQVzz/h, for the isotope's tabulated quadrupole moment Q (Stone, IAEA, INDC(NDS)-0833, 2021).", "Spin–orbit coupling is left out, which can move the gradients at and beside Hf. In our tests it moved some heavy elements' by next to nothing, and Bi's in Bi₂Se₃ by over half.", "The gradients are those of the magnetic state, whose order, uneven filling of the orbitals or slight distortion can give a site a gradient or an asymmetry that the structure's symmetry forbids. Where it makes a site's atoms differ, the largest is given. An NQR line leaves out the hyperfine field of that order, which would split it."], "caution": "Some of these results are doubtful; see the notes after them.", "structure": {"cell": {"a": 3.197, "c": 39.69}, "sites": [["Sc", "6c", 0, 0, 0.4006], ["Hf", "6c", 0, 0, 0.1978], ["Zr", "3a", 0, 0, 0]], "relaxed_in": "r²SCAN", "starting_structure": "a calculated one from the Alexandria database"}, "values": {"sites": {"Sc": {"Vzz_1e21_V_per_m2": -2.78, "asymmetry": 0.0, "Vzz_axis": "along c", "isotope": "45Sc", "quadrupole_coupling_size_MHz": 14.8, "highest_NQR_line_MHz": 3.17}, "Hf": {"Vzz_1e21_V_per_m2": 7.29, "asymmetry": 0.0, "isotope": "177Hf", "quadrupole_coupling_size_MHz": 594, "highest_NQR_line_MHz": 127}, "Zr": {"Vzz_1e21_V_per_m2": 0.05, "asymmetry": 0.0, "isotope": "91Zr", "quadrupole_coupling_size_MHz": 0.206, "highest_NQR_line_MHz": 0.062}}}, "ground_state": {"method": "r²SCAN", "program": "dft", "energy_above_hull_meV_per_atom": 96, "magnetic_order": "antiferromagnetic"}, "notes_on_the_results": {"notes": ["At Hf and Zr, a coarser mesh of k-points may change the gradient by up to a quarter, or by 0.04 × 10²¹ V/m² where it is small.", "The remaining notes are on the crystal's structure and ground state.", "DFT often gives a metal weak moments that the real one lacks, so this one's may not be real."]}, "run_times": {"this_property": ["r²SCAN single point with electric field gradients, 2 runs (5 atoms, spin-polarised): 6.6 min (1,600 k-points) and 27 min (4,563 k-points) on 16 vCPUs (Intel Xeon)."]}}